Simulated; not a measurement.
{"formula": "Ba3Pd3In", "space_group": "Cmcm", "property": "plasma frequency and Fermi velocity", "method": {"name": "r²SCAN", "program": "The DFT code and BoltzTraP2 26.3.1", "known_error": "In our tests on 28 metals, its plasma frequencies missed the measured ones by 13% in the median and were mostly too high, most of all in the magnets Fe and FeSn, at 1.7 and 2.6 times the measured."}, "notes": ["BoltzTraP2 interpolated the bands from 620 irreducible k-points. The sums over the Fermi surface are at 300 K, without spin–orbit coupling. The plasma frequency is Drude's, unscreened. All electrons are taken to have one mean free path λ, which isn't calculated. Correlations that make electrons heavier are left out."], "values": {"plasma_frequency_eV": 2.17, "rms_fermi_velocity_1e5_m_per_s": 2.65, "resistivity_times_mean_free_path_1e-16_ohm_m2": 31.4, "lowest_plasma_frequency_eV": 1.62, "highest_plasma_frequency_eV": 2.75, "resistivity_times_mean_free_path_along_best_axis_1e-16_ohm_m2": 22.5, "resistivity_times_mean_free_path_along_worst_axis_1e-16_ohm_m2": 41.6}, "structure": {"cell": {"a": 4.603, "b": 11.81, "c": 15.117}, "sites": [["Ba", "4c", 0, 0.0056, 0.25], ["Ba", "8f", 0, 0.2833, 0.106], ["Pd", "4c", 0, 0.6923, 0.25], ["Pd", "8f", 0, 0.4307, 0.585], ["In", "4a", 0, 0, 0]], "relaxed_in": "r²SCAN", "starting_structure": "a calculated one from the Alexandria database"}, "ground_state": {"method": "r²SCAN", "program": "dft", "energy_above_hull_meV_per_atom": 36, "magnetic_order": "none"}, "notes_on_the_results": {"notes": ["The plasma frequency is 2.75 eV along a, 1.98 along c and 1.62 along b, with a root mean square of 2.17. On their own k-mesh, these sums have 0.76 states per eV and atom at the Fermi level.", "The resistivity times λ is 22.5 × 10⁻¹⁶ Ω m² along a, 37.1 along c and 41.6 along b, with a harmonic mean of 31.4."]}, "run_times": {"this_property": ["r²SCAN single point with band energies, 7 runs (14 atoms, 180 k-points): from 17 s (bands at 48 k-points) to 70 s (bands at 320 k-points) on 16 vCPUs (AMD EPYC), summing to 5.2 min.", "BoltzTraP2, band interpolation and Boltzmann transport, 4 runs (14 atoms): from 3 s (8 bands, 48 irreducible k-points) to 4 s (9 bands, 620 irreducible k-points) on 4 vCPUs (AMD EPYC), summing to 14 s.", "Together these used 84 vCPU-minutes."]}}